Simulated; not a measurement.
{"formula": "C6H12N10O3", "space_group": "P-1", "property": "electric field gradients and quadrupole couplings", "method": {"name": "r²SCAN+rVV10", "program": "dft", "known_error": "In our tests on 74 crystals, 83 quadrupole couplings of various elements lay typically 10% from the measured ones, and within 25% four times in five, though small ones can be far off."}, "notes": ["The gradients are for atoms at rest. Vzz is the tensor's principal value of largest size. A coupling is the size of eQVzz/h, for the isotope's tabulated quadrupole moment Q (Stone, IAEA, INDC(NDS)-0833, 2021). A site's number counts its element's sites in the structure's order.", "Our tests had no ²H, and no ¹⁴N in a molecule. Where water or a CH₃, NH₃ or NH₄ group turns, a measured coupling is an average, and can be far smaller.", "The remaining notes are on the crystal's structure and ground state.", "In a crystal of molecules, the gap in r²SCAN+rVV10 was typically 35 to 45% narrower than by G₀W₀ in our tests."], "caution": "Some of these results are doubtful; see the notes after them.", "values": {"sites": {"C1": {"Vzz_1e21_V_per_m2": 2.9, "asymmetry": 0.11}, "C2": {"Vzz_1e21_V_per_m2": 2.62, "asymmetry": 0.71}, "C3": {"Vzz_1e21_V_per_m2": -2.69, "asymmetry": 0.34}, "C4": {"Vzz_1e21_V_per_m2": 4.18, "asymmetry": 0.17}, "C5": {"Vzz_1e21_V_per_m2": 2.6, "asymmetry": 0.7}, "C6": {"Vzz_1e21_V_per_m2": 3.5, "asymmetry": 0.12}, "H1": {"Vzz_1e21_V_per_m2": 2.66, "asymmetry": 0.08, "isotope": "2H", "quadrupole_coupling_size_MHz": 0.184, "highest_NQR_line_MHz": 0.141}, "H2": {"Vzz_1e21_V_per_m2": 3.58, "asymmetry": 0.16, "isotope": "2H", "quadrupole_coupling_size_MHz": 0.247, "highest_NQR_line_MHz": 0.195}, "H3": {"Vzz_1e21_V_per_m2": 3.32, "asymmetry": 0.15, "isotope": "2H", "quadrupole_coupling_size_MHz": 0.23, "highest_NQR_line_MHz": 0.181}, "H4": {"Vzz_1e21_V_per_m2": 2.07, "asymmetry": 0.25, "isotope": "2H", "quadrupole_coupling_size_MHz": 0.143, "highest_NQR_line_MHz": 0.116}, "H5": {"Vzz_1e21_V_per_m2": 3.48, "asymmetry": 0.11, "isotope": "2H", "quadrupole_coupling_size_MHz": 0.24, "highest_NQR_line_MHz": 0.187}, "H6": {"Vzz_1e21_V_per_m2": 2.71, "asymmetry": 0.07, "isotope": "2H", "quadrupole_coupling_size_MHz": 0.187, "highest_NQR_line_MHz": 0.144}, "H7": {"Vzz_1e21_V_per_m2": 2.72, "asymmetry": 0.08, "isotope": "2H", "quadrupole_coupling_size_MHz": 0.188, "highest_NQR_line_MHz": 0.144}, "H8": {"Vzz_1e21_V_per_m2": 3.08, "asymmetry": 0.2, "isotope": "2H", "quadrupole_coupling_size_MHz": 0.213, "highest_NQR_line_MHz": 0.171}, "H9": {"Vzz_1e21_V_per_m2": 3.11, "asymmetry": 0.14, "isotope": "2H", "quadrupole_coupling_size_MHz": 0.215, "highest_NQR_line_MHz": 0.168}, "H10": {"Vzz_1e21_V_per_m2": 2.82, "asymmetry": 0.2, "isotope": "2H", "quadrupole_coupling_size_MHz": 0.195, "highest_NQR_line_MHz": 0.156}, "H11": {"Vzz_1e21_V_per_m2": 2.75, "asymmetry": 0.23, "isotope": "2H", "quadrupole_coupling_size_MHz": 0.19, "highest_NQR_line_MHz": 0.154}, "H12": {"Vzz_1e21_V_per_m2": 3.06, "asymmetry": 0.2, "isotope": "2H", "quadrupole_coupling_size_MHz": 0.211, "highest_NQR_line_MHz": 0.169}, "O1": {"Vzz_1e21_V_per_m2": -13.0, "asymmetry": 0.75, "isotope": "17O", "quadrupole_coupling_size_MHz": 8.03, "highest_NQR_line_MHz": 2.21}, "O2": {"Vzz_1e21_V_per_m2": -13.7, "asymmetry": 0.32, "isotope": "17O", "quadrupole_coupling_size_MHz": 8.49, "highest_NQR_line_MHz": 2.5}, "O3": {"Vzz_1e21_V_per_m2": -11.8, "asymmetry": 0.73, "isotope": "17O", "quadrupole_coupling_size_MHz": 7.3, "highest_NQR_line_MHz": 2.02}, "N1": {"Vzz_1e21_V_per_m2": -8.82, "asymmetry": 0.41, "Vzz_axis": "at 40° to its shortest bond (to C)", "isotope": "14N", "quadrupole_coupling_size_MHz": 4.36, "highest_NQR_line_MHz": 3.71}, "N2": {"Vzz_1e21_V_per_m2": -4.79, "asymmetry": 0.82, "Vzz_axis": "at 89° to its shortest bond (to N)", "isotope": "14N", "quadrupole_coupling_size_MHz": 2.37, "highest_NQR_line_MHz": 2.26}, "N3": {"Vzz_1e21_V_per_m2": -6.45, "asymmetry": 0.55, "Vzz_axis": "at 90° to the line to its nearest atom, an H", "isotope": "14N", "quadrupole_coupling_size_MHz": 3.19, "highest_NQR_line_MHz": 2.83}, "N4": {"Vzz_1e21_V_per_m2": -8.89, "asymmetry": 0.63, "Vzz_axis": "at 45° to its shortest bond (to N)", "isotope": "14N", "quadrupole_coupling_size_MHz": 4.39, "highest_NQR_line_MHz": 3.99}, "N5": {"Vzz_1e21_V_per_m2": 6.13, "asymmetry": 0.72, "Vzz_axis": "at 31° to its shortest bond (to C)", "isotope": "14N", "quadrupole_coupling_size_MHz": 3.03, "highest_NQR_line_MHz": 2.82}, "N6": {"Vzz_1e21_V_per_m2": -8.76, "asymmetry": 0.53, "Vzz_axis": "at 54° to its shortest bond (to N)", "isotope": "14N", "quadrupole_coupling_size_MHz": 4.33, "highest_NQR_line_MHz": 3.82}, "N7": {"Vzz_1e21_V_per_m2": -7.19, "asymmetry": 0.34, "Vzz_axis": "at 89° to the line to its nearest atom, an H", "isotope": "14N", "quadrupole_coupling_size_MHz": 3.55, "highest_NQR_line_MHz": 2.97}, "N8": {"Vzz_1e21_V_per_m2": 6.11, "asymmetry": 0.74, "Vzz_axis": "at 32° to its shortest bond (to C)", "isotope": "14N", "quadrupole_coupling_size_MHz": 3.02, "highest_NQR_line_MHz": 2.82}, "N9": {"Vzz_1e21_V_per_m2": -6.3, "asymmetry": 0.5, "Vzz_axis": "at 85° to the line to its nearest atom, an H", "isotope": "14N", "quadrupole_coupling_size_MHz": 3.12, "highest_NQR_line_MHz": 2.73}, "N10": {"Vzz_1e21_V_per_m2": -6.49, "asymmetry": 0.51, "Vzz_axis": "at 89° to the line to its nearest atom, an H", "isotope": "14N", "quadrupole_coupling_size_MHz": 3.21, "highest_NQR_line_MHz": 2.81}}}, "structure": {"cell": {"a": 5.471, "b": 8.903, "c": 12.302, "alpha": 93.16, "beta": 77.69, "gamma": 75.37}, "sites": [["C", "2i", 0.0853, 0.281, 0.4278], ["C", "2i", 0.1028, 0.1193, 0.5642], ["C", "2i", 0.2025, 0.6459, 0.0813], ["C", "2i", 0.0812, 0.7509, 0.9077], ["C", "2i", 0.2758, 0.6816, 0.4306], ["C", "2i", 0.2524, 0.8641, 0.9006], ["H", "2i", -0.1081, 0.8121, 0.8947], ["H", "2i", 0.1186, 0.4183, 0.3004], ["H", "2i", 0.1377, 0.9785, 0.6886], ["H", "2i", 0.2341, 0.8431, 0.3107], ["H", "2i", 0.3022, 0.9241, 0.1286], ["H", "2i", 0.1725, 0.6525, 0.8426], ["H", "2i", 0.4026, 0.6501, 0.0621], ["H", "2i", 0.3851, 0.2572, 0.2918], ["H", "2i", 0.4446, -0.0022, 0.2042], ["H", "2i", 0.4146, 0.9472, 0.581], ["H", "2i", 0.3773, 0.4812, 0.5871], ["H", "2i", 0.402, 0.3678, 0.6992], ["O", "2i", 0.3031, 0.9465, 0.2073], ["O", "2i", 0.2986, 0.9178, 0.9863], ["O", "2i", 0.3334, 0.8917, 0.8013], ["N", "2i", 0.0771, 0.6004, 0.1719], ["N", "2i", 0.037, 0.6926, 0.0159], ["N", "2i", 0.1472, 0.8033, 0.3841], ["N", "2i", 0.1952, 0.3233, 0.9334], ["N", "2i", 0.1627, 0.6374, 0.5255], ["N", "2i", 0.1689, 0.3779, 0.8403], ["N", "2i", 0.2057, 0.3241, 0.3339], ["N", "2i", 0.2237, 0.1592, 0.4692], ["N", "2i", 0.2204, 1.0014, 0.6115], ["N", "2i", 0.4823, 0.3915, 0.6215]], "relaxed_in": "r²SCAN+rVV10", "starting_structure": "a measured one from the Crystallography Open Database"}, "ground_state": {"method": "r²SCAN+rVV10", "program": "dft", "energy_above_hull_meV_per_atom": 129, "magnetic_order": "none"}, "notes_on_the_results": {"notes": ["By Löwdin's projections, N1's p orbital along the axis of Vzz holds 1.55 electrons, and the two across it 1.11 each on average; N4's p orbital along the axis of Vzz holds 1.47 electrons, and the two across it 1.06 each on average; N6's p orbital along the axis of Vzz holds 1.47 electrons, and the two across it 1.07 each on average. These counts move charge from anions to cations, so they compare only between sites with like neighbours, and to about 0.03 electron. In our tests such counts followed large changes of a gradient, but not always those of about 10%.", "Where the asymmetry is near 1, Vzz's sign and axis say little.", "The remaining notes are on the crystal's structure and ground state.", "The crystal's relaxation moved far from the starting structure.", "Its cell's b ends 7% shorter than in the measured structure from which it began. The calculation leaves out thermal and zero-point expansion."]}, "run_times": {"this_property": ["r²SCAN+rVV10 single point with electric field gradients (62 atoms, 84 k-points): 23 s on 16 vCPUs (AMD EPYC).", "r²SCAN+rVV10 single point (62 atoms, 84 k-points): 29 s on 16 vCPUs (AMD EPYC).", "Together these used 14 vCPU-minutes."]}}